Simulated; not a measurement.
{"formula": "Mg2Ni3Ga", "space_group": "R-3m", "property": "surface energy and work function", "of": {"face": "(0 1 -1 2)", "terminations": ["NiGa, with Mg at 0.85 Å beneath it as cut", "Mg, with 2 Ni at 0.87 Å beneath it as cut"]}, "method": {"name": "r²SCAN on a slab", "program": "dft", "known_error": "In our r²SCAN tests, work functions were 0.2 eV too low on average and up to 0.7 (37 faces of 16 crystals), and five elements' mean surface energies within 21% of measurement; compounds' are untested."}, "notes": ["The slab has no spin, so any moment that Ni would take up at the face is left out.", "The surface stress is rough: in our test on one face of a metal, it went from 0.8 to 1.9 N/m with the mesh and the thickness.", "The cut breaks 29.6 Mg–Ni (2.79 to 2.86 Å), 12.7 Mg–Ga (2.91 Å), 8.5 Mg–Mg (2.81 to 3.03 Å), 8.5 Ni–Ga (2.38 Å) and 8.5 Ni–Ni (2.49 Å) bonds per nm², for the two new faces together.", "The slab's two sides differ, so its energy and stress are their means, and any pair of numbers is in the order of the terminations.", "The slab is bare and stoichiometric. A learned potential (PET-OMat) chose its cut and starting positions, from which r²SCAN relaxed it, with its middle held. A reconstruction may have been missed, and no other thickness was tried."], "structure": {"cell": {"a": 4.971, "c": 11.385}, "sites": [["Mg", "6c", 0, 0, 0.3766], ["Ni", "9d", 0.5, 0, 0.5], ["Ga", "3a", 0, 0, 0]], "relaxed_in": "r²SCAN", "starting_structure": "a calculated one from the Open Quantum Materials Database", "slab": {"atoms": 30, "thickness_A": 17.2, "surface_cell": {"a": 4.76, "b": 4.97, "gamma": 90.0}}}, "values": {"mean_surface_energy_J_per_m2": 1.72, "work_function_eV": [4.45, 3.63], "mean_tensile_surface_stress_averaged_over_directions_N_per_m": 1.5, "outer_atoms_move_out_from_slab_middle_A": [{"Ga": 0.0, "Ni": -0.22}, {"Mg": -0.1}]}, "ground_state": {"method": "r²SCAN", "program": "dft", "energy_above_hull_meV_per_atom": 0, "magnetic_order": "none"}, "notes_on_the_results": {"notes": ["Another cut of this face gives 1.7 J/m²."]}, "run_times": {"this_property": ["The learned potential PET-OMat, first guess at the structure, which DFT may not use (6 atoms): 11 s on 4 vCPUs (AMD EPYC).", "The learned potential PET-OMat, screening and relaxations of candidate slabs, 3 runs (at most 112 atoms): from 42 s (1 face) to 2.3 min (12 faces) on 16 vCPUs (AMD EPYC), summing to 4.3 min.", "r²SCAN relaxation in a fixed cell, 7 runs (cell with vacuum, 4 steps): from 25 s (24 atoms, 64 k-points) to 6.9 min (48 atoms, 40 k-points) on 16 vCPUs (Intel Xeon), summing to 15 min.", "r²SCAN single point, 10 runs: from 36 s (24 atoms, 121 k-points, cell with vacuum) to 4.0 min (48 atoms, 84 k-points, cell with vacuum) on 16 vCPUs (Intel Xeon), summing to 20 min.", "r²SCAN single point, 3 runs (6 atoms): from 46 s (2,448 k-points) to 99 s (2,508 k-points) on 4 vCPUs (Intel Xeon), summing to 3.3 min.", "Together these used 11 vCPU-hours.", "These runs were for 7 cuts of its faces together."]}}